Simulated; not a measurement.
{"formula": "Na3AlV2O8", "space_group": "P-3m1", "property": "electric field gradients and quadrupole couplings", "method": {"name": "r²SCAN", "program": "dft", "known_error": "In our tests on 74 crystals, 83 quadrupole couplings of various elements lay typically 10% from the measured ones, and within 25% four times in five, though small ones can be far off."}, "notes": ["The gradients are for atoms at rest. Vzz is the tensor's principal value of largest size. A coupling is the size of eQVzz/h, for the isotope's tabulated quadrupole moment Q (Stone, IAEA, INDC(NDS)-0833, 2021). A site's number counts its element's sites in the structure's order.", "The remaining notes are on the crystal's structure and ground state.", "In a chromate or an alkali metal's vanadate, the gap in r²SCAN can be too wide, as four were by 15 to 23% in our tests."], "structure": {"cell": {"a": 5.395, "c": 6.676}, "sites": [["Na", "1a", 0, 0, 0], ["Na", "2d", "1/3", "2/3", 0.342], ["Al", "1b", 0, 0, 0.5], ["V", "2d", "1/3", "2/3", 0.7688], ["O", "2d", "1/3", "2/3", 0.0153], ["O", "6i", 0.1627, 0.8373, 0.6698]], "relaxed_in": "r²SCAN", "starting_structure": "a calculated one from the Alexandria database"}, "values": {"sites": {"Na1": {"Vzz_1e21_V_per_m2": -0.88, "asymmetry": 0.0, "isotope": "23Na", "quadrupole_coupling_size_MHz": 2.22, "highest_NQR_line_MHz": 1.11}, "Na2": {"Vzz_1e21_V_per_m2": -1.02, "asymmetry": 0.0, "isotope": "23Na", "quadrupole_coupling_size_MHz": 2.55, "highest_NQR_line_MHz": 1.28}, "Al": {"Vzz_1e21_V_per_m2": -0.26, "asymmetry": 0.0, "Vzz_axis": "along c", "isotope": "27Al", "quadrupole_coupling_size_MHz": 0.932, "highest_NQR_line_MHz": 0.28}, "V": {"Vzz_1e21_V_per_m2": -4.71, "asymmetry": 0.0, "isotope": "51V", "quadrupole_coupling_size_MHz": 5.92, "highest_NQR_line_MHz": 1.27}, "O1": {"Vzz_1e21_V_per_m2": 0.85, "asymmetry": 0.0, "isotope": "17O", "quadrupole_coupling_size_MHz": 0.525, "highest_NQR_line_MHz": 0.158}, "O2": {"Vzz_1e21_V_per_m2": 3.61, "asymmetry": 0.54, "isotope": "17O", "quadrupole_coupling_size_MHz": 2.23, "highest_NQR_line_MHz": 0.637}}}, "ground_state": {"method": "r²SCAN", "program": "dft", "energy_above_hull_meV_per_atom": 15, "magnetic_order": "none"}, "notes_on_the_results": {"notes": ["By Löwdin's projections, Al's p orbital along the axis of Vzz holds 0.46 electrons, and the two across it 0.45 each on average. These counts move charge from anions to cations, so they compare only between sites with like neighbours, and to about 0.03 electron. In our tests an imbalance of under 0.2 electron followed the gradient poorly."]}, "run_times": {"this_property": ["r²SCAN single point with electric field gradients (14 atoms, 288 k-points): 15 s on 4 vCPUs (Intel Xeon).", "r²SCAN single point (14 atoms, 288 k-points): 16 s on 4 vCPUs (Intel Xeon).", "Together these used 2.1 vCPU-minutes."]}}